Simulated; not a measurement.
{"formula": "PdTe", "space_group": "R-3m", "property": "one free layer's structure and bands, and the energy to peel it off the crystal", "method": {"name": "r²SCAN+rVV10", "program": "dft", "known_error": "In our tests its exfoliation energies lay within the wide scatter of measurements for three crystals and 35% under the one measurement for a fourth, and of gapless layers only graphene has been compared, whose work function it put 0.3 eV too low."}, "notes": ["Energies are for each Å² that the layer has in the crystal.", "The layer's values leave out spin–orbit coupling.", "The shortest contact between the crystal's layers is Te–Te.", "The layer was relaxed with about 14 Å of vacuum between its images, keeping its symmetry, and wasn't tested for distortions or unstable vibrations. Its cell is converged to about 0.3% by its stress, with any steps made between relaxations in fixed cells.", "The space group and the ground state are the bulk crystal's, as are the sizes of the errors in the later notes, though their warnings about the method hold for the layer too."], "values": {"exfoliation_energy_meV_per_Å2": 45.7, "exfoliation_energy_meV_per_atom": 159, "layer_band_gap_eV": 0.0, "layer_states_at_fermi_level_per_eV_per_atom": 0.76, "layer_work_function_eV": 5.01, "layer_magnetic_order": "none", "layer_thickness_between_outermost_nuclei_Å": 3.99, "layer_strain_when_freed_percent": -2.0, "layer_spacing_in_the_crystal_Å": 6.52, "shortest_contact_between_layers_Å": 3.56}, "structure": {"free_layer": {"layer_group_in_its_standard_setting": "p-3m1", "cell": {"a": 3.925, "b": 3.925, "gamma": 120.0}, "columns": ["element", "x", "y", "height_Å"], "atoms": [["Pd", 0.6667, 0.3333, -0.717], ["Pd", 0.3333, 0.6667, 0.717], ["Te", 0.0, 0.0, -1.997], ["Te", 0.0, 0.0, 1.997]], "relaxed_in": "r²SCAN+rVV10"}, "bulk_crystal": {"cell": {"a": 4.005, "c": 19.559}, "sites": [["Pd", "6c", 0, 0, 0.1314], ["Te", "6c", 0, 0, 0.4026]], "relaxed_in": "r²SCAN+rVV10", "starting_structure": "a calculated one from the Alexandria database"}}, "ground_state": {"method": "r²SCAN+rVV10", "program": "dft", "energy_above_hull_meV_per_atom": 72, "magnetic_order": "none"}, "notes_on_the_results": {"notes": ["The remaining notes are on the crystal's structure and ground state.", "Another structure of this formula, a measured one (COD 1538227) in space group P6_3/mmc, lies 58 meV per atom below the crystal."]}, "run_times": {"this_property": ["r²SCAN+rVV10 single point, 9 runs (4 atoms): from 9 s (196 k-points, cell with vacuum) to 32 s (1,960 k-points) on 4 vCPUs (AMD EPYC), summing to 3.0 min.", "r²SCAN+rVV10 single point (4 atoms, 1,960 k-points): 21 s on 16 vCPUs (AMD EPYC).", "r²SCAN+rVV10 relaxation in a fixed cell, 3 runs (4 atoms, 196 k-points, cell with vacuum): from 10 s (4 steps) to 11 s (5 steps) on 4 vCPUs (AMD EPYC), summing to 32 s.", "r²SCAN+rVV10 single point with band energies (4 atoms, 196 k-points, bands at 115 k-points, cell with vacuum): 15 s on 4 vCPUs (AMD EPYC).", "Together these used 21 vCPU-minutes."]}}